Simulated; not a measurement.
{"formula": "Y12Pd5In", "space_group": "Immm", "property": "plasma frequency and Fermi velocity", "method": {"name": "r²SCAN", "program": "The DFT code and BoltzTraP2 26.3.1", "known_error": "In our tests on 28 metals, its plasma frequencies missed the measured ones by 13% in the median and were mostly too high, most of all in the magnets Fe and FeSn, at 1.7 and 2.6 times the measured."}, "notes": ["BoltzTraP2 interpolated the bands from 591 irreducible k-points. The sums over the Fermi surface are at 300 K, without spin–orbit coupling. The plasma frequency is Drude's, unscreened. All electrons are taken to have one mean free path λ, which isn't calculated. Correlations that make electrons heavier are left out."], "structure": {"cell": {"a": 9.509, "b": 9.79, "c": 10.245}, "sites": [["Y", "8l", 0, 0.1899, 0.2218], ["Y", "8m", 0.3005, 0, 0.3271], ["Y", "8n", 0.292, 0.1816, 0], ["Pd", "2a", 0, 0, 0], ["Pd", "4g", 0, 0.3512, 0], ["Pd", "4j", 0.5, 0, 0.1341], ["In", "2c", 0.5, 0.5, 0]], "relaxed_in": "r²SCAN", "starting_structure": "a calculated one from the Alexandria database"}, "values": {"plasma_frequency_eV": 1.61, "rms_fermi_velocity_1e5_m_per_s": 1.87, "resistivity_times_mean_free_path_1e-16_ohm_m2": 38.8, "lowest_plasma_frequency_eV": 1.44, "highest_plasma_frequency_eV": 1.83, "resistivity_times_mean_free_path_along_best_axis_1e-16_ohm_m2": 32.7, "resistivity_times_mean_free_path_along_worst_axis_1e-16_ohm_m2": 45.5}, "ground_state": {"method": "r²SCAN", "program": "dft", "energy_above_hull_meV_per_atom": 4, "magnetic_order": "none"}, "notes_on_the_results": {"notes": ["The plasma frequency is 1.83 eV along b, 1.55 along c and 1.44 along a, with a root mean square of 1.61. On their own k-mesh, these sums have 0.76 states per eV and atom at the Fermi level.", "The resistivity times λ is 32.7 × 10⁻¹⁶ Ω m² along b, 40.5 along c and 45.5 along a, with a harmonic mean of 38.8."]}, "run_times": {"this_property": ["r²SCAN single point with band energies, 7 runs (18 atoms, 96 k-points): from 22 s (bands at 38 k-points) to 2.3 min (bands at 320 k-points) on 16 vCPUs, summing to 8.8 min.", "BoltzTraP2, band interpolation and Boltzmann transport, 4 runs (18 atoms, 10 bands): from 3 s (38 irreducible k-points) to 5 s (591 irreducible k-points) on 4 vCPUs (AMD EPYC), summing to 14 s.", "Together these used 2.4 vCPU-hours."]}}